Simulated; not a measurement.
{"series": "surface segregation, as the crystal changes (dopant: Sn; its sublattice: cation sites; face: (110); cover: none)", "what_changes": "the crystal", "about": "These values are gathered from the members' own records, and the series may have further members that aren't given here. A pair of members is compared in the methods that have both. The methods disagree on it if two put it in opposite orders, each by more than any stated margin, and it's otherwise too close to tell if one is within that margin. Signs are counted likewise. A percentage is null where the mean size is within the margin. Agreement between methods doesn't show that they're right.", "quantities": [{"quantity": "the segregation energy from a deep layer to the lowest site in the outermost layer of the atoms that it replaces, with any cover left in place, in eV", "methods_and_checks": ["Plane-wave PAW DFT on slabs in the DFT code, with no zero-point terms. The structures were relaxed with r²SCAN+rVV10, and any other method is a single point on those. This sort of step missed our check against measurements. Against 6 measured segregation enthalpies on Si(001) and Ge(001), r²SCAN+rVV10 was off by 0.29 eV on average (53% of their mean size), and too low in 4. On the same structures the error was 0.30 eV (53%) in HSE06-D3(BJ), 0.26 eV (47%) in rev-vdW-DF2, 0.28 eV (51%) in RPBE. Of 9 differences over 0.3 eV between those cases, r²SCAN+rVV10 had the right sign in 8, and was off by 0.39 eV (72%) on average. The references are all one laboratory's, from growth that may not have reached equilibrium, and no compound was checked. RPBE has no dispersion term, so can put a state that dispersion binds, as it does a large adsorbed molecule, far too high. The methods' agreement is therefore also counted without it. "], "members": [{"member": "AlAs", "note": "The program warned of one of its states in HSE06-D3(BJ).", "r²SCAN+rVV10": -1.17, "HSE06-D3(BJ)": -1.14, "rev-vdW-DF2": -1.06, "RPBE": -1.05}, {"member": "AlSb", "note": "On a finer k-mesh, r²SCAN+rVV10 gives -0.86 eV. The program warned of one of its states in HSE06-D3(BJ).", "r²SCAN+rVV10": -0.92, "HSE06-D3(BJ)": -0.97, "rev-vdW-DF2": -0.8, "RPBE": -0.82}, {"member": "GaAs", "note": "On a finer k-mesh, r²SCAN+rVV10 gives -1.08 eV. The program warned of one of its states in HSE06-D3(BJ).", "r²SCAN+rVV10": -1.17, "HSE06-D3(BJ)": -1.22, "rev-vdW-DF2": -0.99, "RPBE": -1.03}, {"member": "GaSb", "note": "On a finer k-mesh, r²SCAN+rVV10 gives -0.83 eV. The program warned of one of its states in HSE06-D3(BJ).", "r²SCAN+rVV10": -0.91, "HSE06-D3(BJ)": -1.03, "rev-vdW-DF2": -0.65, "RPBE": -0.66}, {"member": "InAs", "note": "Its own record lists a doubt. On a finer k-mesh, r²SCAN+rVV10 gives -0.5 eV.", "r²SCAN+rVV10": -0.64, "HSE06-D3(BJ)": -0.72, "rev-vdW-DF2": -0.37, "RPBE": -0.37}, {"member": "InSb", "note": "On a finer k-mesh, r²SCAN+rVV10 gives -0.48 eV.", "r²SCAN+rVV10": -0.54, "HSE06-D3(BJ)": -0.64, "rev-vdW-DF2": -0.33, "RPBE": -0.31}], "agreement": {"margin": 0.03, "all methods but RPBE": {"on_each_member's_sign": {"agree": 6, "disagree": 0}, "on_each_pair's_order": {"agree": 13, "disagree": 2}}, "all methods": {"on_each_member's_sign": {"agree": 6, "disagree": 0}, "on_each_pair's_order": {"agree": 13, "disagree": 2}}, "HSE06-D3(BJ) against r²SCAN+rVV10": {"on_each_member's_sign": {"agree": 6, "disagree": 0}, "on_each_pair's_order": {"agree": 13, "disagree": 0, "too_close_to_tell": 2}, "mean_difference": -0.0617, "mean_absolute_difference_as_percent_of_the_mean_size": 8.0, "mean_absolute_difference_in_changes_between_members_as_percent_of_their_mean_size": 19.6}, "rev-vdW-DF2 against r²SCAN+rVV10": {"on_each_member's_sign": {"agree": 6, "disagree": 0}, "on_each_pair's_order": {"agree": 13, "disagree": 0, "too_close_to_tell": 2}, "mean_difference": 0.192, "mean_absolute_difference_as_percent_of_the_mean_size": 21.5, "mean_absolute_difference_in_changes_between_members_as_percent_of_their_mean_size": 26.3}, "RPBE against r²SCAN+rVV10": {"on_each_member's_sign": {"agree": 6, "disagree": 0}, "on_each_pair's_order": {"agree": 13, "disagree": 0, "too_close_to_tell": 2}, "mean_difference": 0.185, "mean_absolute_difference_as_percent_of_the_mean_size": 20.7, "mean_absolute_difference_in_changes_between_members_as_percent_of_their_mean_size": 28.0}}}, {"quantity": "the segregation energy from a deep layer to the lowest site in the second outermost layer of the atoms that it replaces, with any cover left in place, in eV", "methods_and_checks": ["Plane-wave PAW DFT on slabs in the DFT code, with no zero-point terms. The structures were relaxed with r²SCAN+rVV10, and any other method is a single point on those. This sort of step missed our check against measurements. Against 6 measured segregation enthalpies on Si(001) and Ge(001), r²SCAN+rVV10 was off by 0.29 eV on average (53% of their mean size), and too low in 4. On the same structures the error was 0.30 eV (53%) in HSE06-D3(BJ), 0.26 eV (47%) in rev-vdW-DF2, 0.28 eV (51%) in RPBE. Of 9 differences over 0.3 eV between those cases, r²SCAN+rVV10 had the right sign in 8, and was off by 0.39 eV (72%) on average. The references are all one laboratory's, from growth that may not have reached equilibrium, and no compound was checked. RPBE has no dispersion term, so can put a state that dispersion binds, as it does a large adsorbed molecule, far too high. The methods' agreement is therefore also counted without it. "], "members": [{"member": "AlAs", "note": "The program warned of one of its states in HSE06-D3(BJ).", "r²SCAN+rVV10": -0.41, "HSE06-D3(BJ)": -0.41, "rev-vdW-DF2": -0.37, "RPBE": -0.4}, {"member": "AlSb", "note": "On a finer k-mesh, r²SCAN+rVV10 gives -0.25 eV. The program warned of one of its states in HSE06-D3(BJ).", "r²SCAN+rVV10": -0.31, "HSE06-D3(BJ)": -0.34, "rev-vdW-DF2": -0.26, "RPBE": -0.3}, {"member": "GaAs", "note": "On a finer k-mesh, r²SCAN+rVV10 gives -0.37 eV. The program warned of one of its states in HSE06-D3(BJ).", "r²SCAN+rVV10": -0.45, "HSE06-D3(BJ)": -0.5, "rev-vdW-DF2": -0.36, "RPBE": -0.39}, {"member": "GaSb", "note": "On a finer k-mesh, r²SCAN+rVV10 gives -0.29 eV. The program warned of one of its states in HSE06-D3(BJ).", "r²SCAN+rVV10": -0.33, "HSE06-D3(BJ)": -0.4, "rev-vdW-DF2": -0.16, "RPBE": -0.14}, {"member": "InAs", "note": "Its own record lists a doubt. On a finer k-mesh, r²SCAN+rVV10 gives -0.01 eV.", "r²SCAN+rVV10": -0.13, "HSE06-D3(BJ)": -0.16, "rev-vdW-DF2": 0.01, "RPBE": 0.01}, {"member": "InSb", "r²SCAN+rVV10": -0.1, "HSE06-D3(BJ)": -0.15, "rev-vdW-DF2": -0.04, "RPBE": 0.0}], "agreement": {"margin": 0.03, "all methods but RPBE": {"on_each_member's_sign": {"agree": 5, "disagree": 0, "too_close_to_tell": 1}, "on_each_pair's_order": {"agree": 11, "disagree": 1, "too_close_to_tell": 3}}, "all methods": {"on_each_member's_sign": {"agree": 4, "disagree": 0, "too_close_to_tell": 2}, "on_each_pair's_order": {"agree": 11, "disagree": 1, "too_close_to_tell": 3}}, "HSE06-D3(BJ) against r²SCAN+rVV10": {"on_each_member's_sign": {"agree": 6, "disagree": 0}, "on_each_pair's_order": {"agree": 12, "disagree": 0, "too_close_to_tell": 3}, "mean_difference": -0.0383, "mean_absolute_difference_as_percent_of_the_mean_size": 13.3, "mean_absolute_difference_in_changes_between_members_as_percent_of_their_mean_size": 16.5}, "rev-vdW-DF2 against r²SCAN+rVV10": {"on_each_member's_sign": {"agree": 5, "disagree": 0, "too_close_to_tell": 1}, "on_each_pair's_order": {"agree": 12, "disagree": 0, "too_close_to_tell": 3}, "mean_difference": 0.0917, "mean_absolute_difference_as_percent_of_the_mean_size": 31.8, "mean_absolute_difference_in_changes_between_members_as_percent_of_their_mean_size": 36.4}, "RPBE against r²SCAN+rVV10": {"on_each_member's_sign": {"agree": 4, "disagree": 0, "too_close_to_tell": 2}, "on_each_pair's_order": {"agree": 12, "disagree": 0, "too_close_to_tell": 3}, "mean_difference": 0.085, "mean_absolute_difference_as_percent_of_the_mean_size": 29.5, "mean_absolute_difference_in_changes_between_members_as_percent_of_their_mean_size": 51.0}}}]}